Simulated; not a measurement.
{"formula": "SrRhCd2", "space_group": "Cmcm", "property": "relaxed structure and formation energy", "method": {"name": "r²SCAN", "program": "dft", "known_error": "On alloys and other crystals with few anions or none in our tests, it missed measured formation enthalpies by 0.05 eV per atom and volumes by 1.5% on average. Its competing phases and elements may have used any of our builds. Put on one zero, their energies agreed within 0.13 meV per atom in nine of ten, but about one magnetic run in fifty ended in another state."}, "notes": ["A learned potential took the relaxation's first steps, and DFT finished it. No distortion of lower symmetry was looked for, except any that an order of spins or orbitals brings, so the crystal may be unstable against one.", "The hull is built from a list of measured and predicted phases of these elements, in the same method. Most of those were relaxed by a learned potential and then loosely by DFT, which in a few left the potential's cell as it was.", "In our tests the cohesive energies of 22 transition metals missed by 0.4 eV per atom on average, and a compound carries its elements' errors in proportion.", "The states at the Fermi level are averaged over about 0.1 eV.", "The formation energy is relative to fcc Sr (ferromagnetic in r²SCAN, unlike the real metal; the moments lower that metal by about 8 meV per Sr atom), fcc Rh and hcp Cd."], "values": {"formation_energy_eV_per_atom": -0.355, "energy_above_hull_meV_per_atom": 23, "cohesive_energy_eV_per_atom": 2.7, "band_gap_eV": 0.0, "states_at_fermi_level_per_eV_per_atom": 0.47, "unenhanced_sommerfeld_coefficient_mJ_per_K2_per_mol_of_atoms": 1.1, "density_g_per_cm3": 7.29, "volume_Å3_per_atom": 23.65, "magnetic_order": "none", "dimensions_of_bonding": 3, "is_polar": false, "nearest_neighbours_Å": {"Rh–Cd": 2.78, "Sr–Rh": 3.04}, "neighbours": {"Sr": "3 Rh (1 at 3.04 and 2 at 3.22 Å) and 10 Cd (2 at 3.42, 4 at 3.46 and 4 at 3.54 Å)", "Rh": "6 Cd (2 at 2.78 and 4 at 2.79 Å) and 3 Sr (1 at 3.04 and 2 at 3.22 Å)", "Cd": "3 Rh (1 at 2.78 and 2 at 2.79 Å), 4 Cd (1 at 3.06, 2 at 3.14 and 1 at 3.46 Å) and 5 Sr (1 at 3.42, 2 at 3.46 and 2 at 3.54 Å)"}, "lowest_mixture_of_other_formulas": [{"formula": "Sr2Rh2Cd3", "space_group": "C2/m", "share_of_atoms": 0.656, "formation_energy_eV_per_atom": -0.353, "structure_is_from": "OQMD"}, {"formula": "SrRh4Cd8", "space_group": "I4/mmm", "share_of_atoms": 0.203, "formation_energy_eV_per_atom": -0.258, "structure_is_from": "OQMD"}, {"formula": "SrCd2", "space_group": "Imma", "share_of_atoms": 0.141, "formation_energy_eV_per_atom": -0.38, "structure_is_from": "the Materials Project"}], "energy_above_that_mixture_meV_per_atom": -17}, "structure": {"cell": {"a": 4.426, "b": 10.741, "c": 7.961}, "sites": [["Sr", "4c", 0, 0.0595, 0.25], ["Rh", "4c", 0, 0.7769, 0.25], ["Cd", "8f", 0, 0.3447, 0.0578]], "relaxed_in": "r²SCAN", "before_relaxation": {"source": "a calculated one, made by putting other elements into a structure from the Materials Project or the Crystallography Open Database and relaxing it with the learned potential PET-OMat", "space_group": "Cmcm", "cell": {"a": 4.426, "b": 10.882, "c": 8.125}, "sites": [["Sr", "4c", 0, 0.0608, 0.25], ["Rh", "4c", 0, 0.776, 0.25], ["Cd", "8f", 0, 0.3442, 0.0567]]}}, "notes_on_the_results": {"notes": ["The crystal lies 23 meV per atom above another structure of this formula, one built by analogy with a form of CaPdCd₂, in space group Pnma. That structure has a formation energy of −0.378 eV per atom and 23.4 Å³ per atom, and is listed with 16 atoms in its primitive cell. On its own mesh of k-points, that structure's gap is zero in r²SCAN.", "No lower state came from starting with parallel or opposed spins."]}, "run_times": {"relaxation_and_ground_state": ["The learned potential PET-MAD, first guess at the structure, which DFT may not use (8 atoms): 12 s on 4 vCPUs (AMD EPYC).", "r²SCAN single point, 7 runs (8 atoms): from 9 s to 54 s (both of those: 192 k-points, spin-polarised, light settings) on 4 vCPUs, summing to 4.0 min.", "r²SCAN single point, 4 runs (16 atoms, 96 k-points, spin-polarised, light settings): 13 to 20 s each on 16 vCPUs (Intel Xeon), summing to 64 s.", "r²SCAN relaxation (8 atoms, 240 k-points, 5 steps): 16 s on 16 vCPUs (Intel Xeon).", "r²SCAN single point with band energies (8 atoms, 240 k-points, bands at 220 k-points): 21 s on 16 vCPUs (Intel Xeon).", "Together these used 44 vCPU-minutes."]}}